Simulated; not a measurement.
{"formula": "CrTaF6", "space_group": "Fm-3m", "property": "magnetic ground state among collinear orders", "method": {"name": "r²SCAN+U (U = 1 eV on Cr)", "program": "dft", "known_error": "On oxides and halides with a U in our tests, it told rightly whether a magnet has a net moment or is an antiferromagnet in 158 of 184, missed measured ordered moments by 0.3 μB on average, and gave an order to 10 of 11 that really have none. Its competing phases and elements may have used any of our builds. Put on one zero, their energies agreed within 0.13 meV per atom in nine of ten, but about one magnetic run in fifty ended in another state."}, "notes": ["The moments are spins alone, and a site's is that within a sphere whose radius is about 0.4 of its atom's shortest bond.", "The values with spin–orbit coupling rest on a further run, with no atom moved and the spins started along c. All the others leave it out.", "The ground state's two gaps alone don't show whether spin–orbit coupling has inverted the bands.", "In our tests on five chlorides and bromides, the gap in r²SCAN with a U was up to 1.5 eV too narrow. We have tested no fluoride, whose gap may be several eV too narrow."], "caution": "Some of these results are doubtful; see the notes after them.", "structure": {"cell": {"a": 8.435}, "sites": [["Cr", "4a", 0, 0, 0], ["Ta", "4b", 0.5, 0.5, 0.5], ["F", "24e", 0.2722, 0, 0]], "relaxed_in": "r²SCAN+U (U = 1 eV on Cr)", "starting_structure": "a calculated one from the Alexandria database"}, "values": {"magnetic_order": "antiferromagnetic", "kind_of_order_is_decided_in_this_method": true, "net_moment_μB_per_formula_unit": 0.0, "site_moments_μB": {"Cr": [3.93, -3.93], "Ta": [0.04, -0.04]}, "with_spin_orbit": {"sizes_of_spin_moments_μB": {"Cr": 3.92}}, "without_it_on_the_same_k_points": {"sizes_of_spin_moments_μB": {"Cr": 3.93}}, "list_of_orders": [{"order": "the ground state's order (spins opposed in 2/3 of the Cr–Cr pairs at 5.96 Å)", "energy_meV_per_magnetic_atom": -1.2}, {"order": "parallel spins", "energy_meV_per_magnetic_atom": 0}, {"order": "spins opposed in half of the Cr–Cr pairs at 5.96 Å", "energy_meV_per_magnetic_atom": 3.1}]}, "ground_state": {"method": "r²SCAN+U", "program": "dft", "energy_above_hull_meV_per_atom": 164}, "notes_on_the_results": {"notes": ["By their coarse meshes of k-points, the list's energies can be several meV off.", "Another structure of this formula, one built by analogy in space group I4/mmm, lies 50 meV per atom below the crystal.", "The lowest calculated mixture of competing phases rests on the fitted energy of Cr, with which that metal's compounds are usually off by 0.1 eV for each of its atoms, and seldom by over 0.3. Alloys and other metal-rich compounds of Cr are left out in r²SCAN+U, and one of them might lower the mixture.", "Spins are opposed in 2/3 of the Cr–Cr pairs at 5.96 Å and in none at 8.43 Å. The spins form alternating (100) layers, 4.2 Å apart.", "This is the lowest state found from three collinear starts. The list's distances and energies, per Cr, are from rougher runs with fewer k-points, on the structure relaxed from parallel spins. With the full k-points, and relaxed only where that promised a gain, this state lies 1.1 meV per Cr below parallel spins. Relaxing this order promised next to no gain, so its structure is the one to which the parallel start relaxed.", "The electrons with a U may settle in several states, and this is the lowest that a search found in this cell."]}}